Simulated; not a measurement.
{"material": "ZrO2 with Ba on 3.12% of the cation sites and compensating vacancies on 1.56% of the O sites, as a (001) film at -2% biaxial strain", "series": ["Fluorite oxides with 1 Ba on cation sites and 1 anion vacancy, in a cell of 32 formula units, as a (001) film at -2% strain: the host changes", "ZrO2 with 1 X on cation sites and 1 anion vacancy, in a cell of 32 formula units, as a (001) film at -2% strain: the element X changes", "ZrO2 with 1 Ba on cation sites and 1 anion vacancy, in a cell of 32 formula units, as a (001) film: the strain changes", "ZrO2 with n Ba on cation sites and n anion vacancies, in a cell of 32 formula units, as a (001) film at -2% strain: the number n changes"], "method": "Plane-wave PAW DFT in our DFT code, with static nuclei, in a neutral periodic cell of 32 formula units, Zr31BaO63. Structures were searched with the learned potential PET-MAD, which also proposed the steps, and relaxed on r²SCAN+rVV10's forces at the k-point (¼, ¼, ¼). Values in r²SCAN, PBEsol and LDA are each relaxed again in that functional, on its own lattice, and HSE06's are single points on the r²SCAN+rVV10 structures. Energies, gaps and charges are taken on four k-points that include Γ, after a search for lower electronic states, which also tries spin in the main method, and in the others if the gap is narrow. A gap is between the last filled and the first empty level there, a defect's included. The smooth cutoff is centred at 570 eV, or 510 eV in HSE06. The film is a bulk cell with no surfaces, whose plane is held at this strain from the same composition's stress-free polar phase (positive is tensile). It can stretch and shear out of that plane. The polar phase's long axis is a, its polar and spacer layers alternate along b, and its polar axis is c. Space groups are those of the pure oxides. Each phase was tested for a plateau by relaxing its atoms further, towards 0.001 eV/Å, and then its cell if they moved, and any fall of over 0.5 meV per formula unit was kept. The cations are in one fixed quasi-random arrangement. Coordinations are Hoppe's effective ones, with their weighted bond lengths. PET-MAD tried each compensating vacancy or guest anion on each site in turn, separately in each stress-free phase. The search for the tetragonal phase leans against forms in which Hf and Zr lose their eighth bond, and of two searches for a sevenfold phase, one that keeps it whole is preferred to one that half collapses. Each rival phase is clamped to the same plane, in the lowest of the orientations that fit it best. The polar phase has the film's named orientation, and is listed again in its own lowest one, which is the fair match for its rivals. Lattices are in the first one's axes. The orientations that are tried follow the pure phase's shape and symmetry, so with dopants or vacancies an untried one can lie lower. The other methods keep the main one's orientations, which needn't be their lowest, as the functionals differ in how far they favour a denser one. A phase that wasn't found may last in an orientation that fits less well. Two cells' levels are lined up by the mean electrostatic potential at their O atoms. There is no vibrational, surface or interface energy.", "known_errors": ["The checks against measurements give mean differences, for r²SCAN+rVV10 unless another method is named. Our marks were set beforehand. A value's is in brackets, and changes between compositions or stresses have to be within 50% of their size, with 80% going the right way.", "The polar phase's lattice constants, against measured ones of HfO2 with Ce, Y or Zr and of ZrO2: 0.6% off on 16 values (mark 1%). This met our marks.", "The HSE06 gap, against a film of Hf0.5Zr0.5O2: 6% too high on 1 value (mark 10%). This met our marks.", "The tetragonal phase's energy over the monoclinic's at 0 K, against the heats of that change in hot HfO2 and ZrO2: 28% too high on 2 values (mark 30%); the change is 98% off. This missed our marks.", "Whether the dopants with which one lab found a high remanent polarisation (Y, La, Sr, Ba, Nd, Sm and Er) favour polar over monoclinic HfO2, at 6.25%, more than those with a low one (Al, Ga, In, Mg, Co and Ni): 42 of 42 pairs go the right way. This met our marks. The order within either group wasn't tested.", "Which way HfO2's phases move with more Y, Sr, Ba, Mg or Ce, against experiment: 5 of 6 go the right way. This met our marks. The wrong one is Mg's.", "Other dopants weren't checked, nor the effects of vacancies or strain.", "VASP's r²SCAN+rVV10 differs by 6% on 23 energies (of 36 meV per formula unit on average).", "In undoped crystals, on 33 energies (of 47 meV per formula unit on average), the differences from the RPA are 6% for r²SCAN+rVV10, 33% for r²SCAN, 13% for PBEsol, 35% for LDA and 50% for HSE06.", "A doped cell's stress-free phases are searched twice, the second time harder. So a lower form may remain.", "Another quasi-random arrangement of the dopants changed 84 energies between phases by 24% on average, and 28 meV per formula unit at most."], "energy_over_the_polar_phase_meV_per_formula_unit": {"monoclinic (P2₁/c)": {"r²SCAN+rVV10": -12.7, "r²SCAN": -26.3, "PBEsol": -26.8, "LDA": -13.5, "HSE06": -33.7, "methods_agree_on_the_sign": "yes"}, "antipolar orthorhombic (Pbca)": {"r²SCAN+rVV10": -42.7, "r²SCAN": -38.4, "PBEsol": -39.3, "LDA": -42.2, "HSE06": -35.5, "methods_agree_on_the_sign": "yes"}, "tetragonal (P4₂/nmc)": {"r²SCAN+rVV10": 26.8, "r²SCAN": 29.0, "PBEsol": 22.8, "LDA": 9.2, "HSE06": 27.6, "methods_agree_on_the_sign": "yes"}, "best-oriented polar": {"r²SCAN+rVV10": -22.4, "r²SCAN": -21.0, "PBEsol": -21.9, "LDA": -23.3, "HSE06": -20.3, "methods_agree_on_the_sign": "yes"}}, "lowest_of_these": {"r²SCAN+rVV10": "antipolar", "r²SCAN": "antipolar", "PBEsol": "antipolar", "LDA": "antipolar", "HSE06": "antipolar or monoclinic (within 2 meV)"}, "changes": {"from": "ZrO2 with Ba on 3.12% of the cation sites and compensating vacancies on 1.56% of the O sites, as a (001) film at 0% biaxial strain", "the monoclinic (P2₁/c) phase's energy over that of the polar phase in the film's named orientation, in meV per formula unit": {"r²SCAN+rVV10": 4.4, "r²SCAN": 3.1, "PBEsol": 5.8, "LDA": 7.5, "HSE06": 4.6, "methods_agree_on_the_sign": "yes"}, "the antipolar orthorhombic (Pbca) phase's energy over that of the polar phase in the film's named orientation, in meV per formula unit": {"r²SCAN+rVV10": -29.6, "r²SCAN": -28.3, "PBEsol": -28.7, "LDA": -30.0, "HSE06": -27.6, "methods_agree_on_the_sign": "yes"}, "the tetragonal (P4₂/nmc) phase's energy over that of the polar phase in the film's named orientation, in meV per formula unit": {"r²SCAN+rVV10": -6.6, "LDA": -14.5, "HSE06": -6.0, "methods_agree_on_the_sign": "yes", "note": "The other case's record lists a doubt on this."}, "the best-oriented polar phase's energy over that of the polar phase in the film's named orientation, in meV per formula unit": {"r²SCAN+rVV10": -22.4, "r²SCAN": -21.0, "PBEsol": -21.9, "LDA": -23.3, "HSE06": -20.3, "methods_agree_on_the_sign": "yes"}, "the polar phase's gap, in eV": {"r²SCAN+rVV10": 0.04, "r²SCAN": 0.05, "PBEsol": 0.03, "LDA": 0.03, "HSE06": 0.07, "methods_agree_on_the_sign": "too close to tell"}, "the polar phase's last filled and first empty levels, in eV": {"HSE06": [0.07, 0.13]}}, "phases": {"polar orthorhombic (Pca2₁)": {"search": "PET-MAD relaxed 17 starts, of which 17 kept this phase, and r²SCAN+rVV10 refined 1.", "r²SCAN+rVV10": {"a_b_c_A": [5.186, 4.961, 5.178], "angles_deg": [90.1, 90.2, 90.0], "volume_per_cation_site_A3": 33.3, "by_element": {"Ba": {"coordination": 6.9, "bond_A": 2.586, "bader_charge_e": 1.52}, "Zr": {"coordination": 6.7, "bond_A": 2.129, "bader_charge_e": 2.68}, "O": {"coordination": 3.3, "bond_A": 2.128, "bader_charge_e": -1.34}}, "mean_anion_shifts_from_fluorite_A": {"tetragonal_along_a": 0.345, "polar_along_c": 0.311, "antipolar_along_c": 0.31}, "mean_stress_in_the_plane_GPa": -9.0, "rms_shift_from_the_pure_phase_A": 0.14}, "r²SCAN": {"a_b_c_A": [5.202, 4.973, 5.192], "angles_deg": [90.1, 90.2, 90.0]}, "PBEsol": {"a_b_c_A": [5.17, 4.951, 5.168], "angles_deg": [90.1, 90.2, 90.0]}, "LDA": {"a_b_c_A": [5.127, 4.917, 5.129], "angles_deg": [90.1, 90.2, 90.0]}, "gap_eV": {"r²SCAN+rVV10": 4.26, "r²SCAN": 4.27, "PBEsol": 3.73, "LDA": 3.73, "HSE06": 5.36}, "lowest_sites_found": [{"what": "anion vacancy", "bonded_sites": ["Ba", "Zr", "Zr"], "nearest_dopant_A": 2.0}]}, "monoclinic (P2₁/c)": {"search": "PET-MAD relaxed 18 starts, of which 18 kept this phase, and r²SCAN+rVV10 refined 2.", "r²SCAN+rVV10": {"a_b_c_A": [5.186, 4.961, 5.365], "angles_deg": [97.5, 90.1, 90.0], "volume_per_cation_site_A3": 34.21, "by_element": {"Ba": {"coordination": 5.9, "bond_A": 2.548, "bader_charge_e": 1.53}, "Zr": {"coordination": 6.5, "bond_A": 2.122, "bader_charge_e": 2.67}, "O": {"coordination": 3.3, "bond_A": 2.122, "bader_charge_e": -1.34}}, "mean_stress_in_the_plane_GPa": -8.9}, "r²SCAN": {"a_b_c_A": [5.202, 4.973, 5.4], "angles_deg": [97.7, 90.1, 90.0]}, "PBEsol": {"a_b_c_A": [5.17, 4.951, 5.375], "angles_deg": [97.9, 90.1, 90.0]}, "LDA": {"a_b_c_A": [5.127, 4.917, 5.323], "angles_deg": [97.9, 90.1, 90.0]}, "gap_eV": {"r²SCAN+rVV10": 4.24, "r²SCAN": 4.21, "PBEsol": 3.64, "LDA": 3.66, "HSE06": 5.31}, "last_filled_and_first_empty_levels'_shifts_from_the_polar_phase_eV": {"HSE06": [-0.09, -0.13]}, "lowest_sites_found": [{"what": "anion vacancy", "bonded_sites": ["Ba", "Zr", "Zr"], "nearest_dopant_A": 2.0}]}, "antipolar orthorhombic (Pbca)": {"search": "PET-MAD relaxed 18 starts, of which 18 kept this phase, and r²SCAN+rVV10 refined 1.", "r²SCAN+rVV10": {"a_b_c_A": [5.186, 4.961, 5.291], "angles_deg": [89.8, 89.9, 90.0], "volume_per_cation_site_A3": 34.03, "by_element": {"Ba": {"coordination": 7.1, "bond_A": 2.621, "bader_charge_e": 1.54}, "Zr": {"coordination": 6.7, "bond_A": 2.145, "bader_charge_e": 2.68}, "O": {"coordination": 3.3, "bond_A": 2.144, "bader_charge_e": -1.34}}, "mean_stress_in_the_plane_GPa": 0.2}, "r²SCAN": {"a_b_c_A": [5.202, 4.973, 5.303], "angles_deg": [89.8, 89.9, 90.0]}, "PBEsol": {"a_b_c_A": [5.17, 4.951, 5.278], "angles_deg": [89.8, 89.9, 90.0]}, "LDA": {"a_b_c_A": [5.127, 4.917, 5.238], "angles_deg": [89.8, 89.8, 90.0]}, "gap_eV": {"r²SCAN+rVV10": 4.21, "r²SCAN": 4.22, "PBEsol": 3.68, "LDA": 3.68, "HSE06": 5.31}, "last_filled_and_first_empty_levels'_shifts_from_the_polar_phase_eV": {"HSE06": [-0.17, -0.21]}, "lowest_sites_found": [{"what": "anion vacancy", "bonded_sites": ["Ba", "Zr", "Zr"], "nearest_dopant_A": 2.0}]}, "tetragonal (P4₂/nmc)": {"search": "PET-MAD relaxed 18 starts, of which 18 kept this phase, and r²SCAN+rVV10 refined 3.", "r²SCAN+rVV10": {"a_b_c_A": [5.186, 4.961, 5.244], "angles_deg": [90.4, 89.3, 90.0], "volume_per_cation_site_A3": 33.72, "by_element": {"Ba": {"coordination": 7.4, "bond_A": 2.577, "bader_charge_e": 1.53}, "Zr": {"coordination": 6.5, "bond_A": 2.139, "bader_charge_e": 2.69}, "O": {"coordination": 3.2, "bond_A": 2.143, "bader_charge_e": -1.35}}, "mean_stress_in_the_plane_GPa": -3.8, "rms_shift_from_the_pure_phase_A": 0.2, "share_of_Hf_and_Zr_with_eight_bonds_of_those_that_vacancies_allow": 0.88}, "r²SCAN": {"a_b_c_A": [5.202, 4.973, 5.268], "angles_deg": [90.4, 89.2, 90.0]}, "PBEsol": {"a_b_c_A": [5.17, 4.951, 5.222], "angles_deg": [90.5, 89.3, 90.0]}, "LDA": {"a_b_c_A": [5.127, 4.917, 5.155], "angles_deg": [90.4, 89.4, 90.0]}, "gap_eV": {"r²SCAN+rVV10": 4.4, "r²SCAN": 4.42, "PBEsol": 3.85, "LDA": 3.78, "HSE06": 5.52}, "last_filled_and_first_empty_levels'_shifts_from_the_polar_phase_eV": {"HSE06": [-0.05, 0.11]}, "lowest_sites_found": [{"what": "anion vacancy", "bonded_sites": ["Ba", "Zr", "Zr", "Zr"], "nearest_dopant_A": 2.1}]}, "best-oriented polar": {"search": "PET-MAD relaxed 18 starts, of which 18 kept this phase, and r²SCAN+rVV10 refined 1.", "r²SCAN+rVV10": {"a_b_c_A": [5.186, 4.961, 5.31], "angles_deg": [89.9, 90.2, 90.0], "volume_per_cation_site_A3": 34.15, "by_element": {"Ba": {"coordination": 6.8, "bond_A": 2.602, "bader_charge_e": 1.53}, "Zr": {"coordination": 6.6, "bond_A": 2.142, "bader_charge_e": 2.68}, "O": {"coordination": 3.3, "bond_A": 2.141, "bader_charge_e": -1.34}}, "mean_stress_in_the_plane_GPa": -0.7}, "r²SCAN": {"a_b_c_A": [5.202, 4.973, 5.325], "angles_deg": [89.9, 90.2, 90.0]}, "PBEsol": {"a_b_c_A": [5.17, 4.951, 5.295], "angles_deg": [89.9, 90.2, 90.0]}, "LDA": {"a_b_c_A": [5.127, 4.917, 5.251], "angles_deg": [89.9, 90.2, 90.0]}, "gap_eV": {"r²SCAN+rVV10": 4.23, "r²SCAN": 4.24, "PBEsol": 3.71, "LDA": 3.7, "HSE06": 5.33}, "last_filled_and_first_empty_levels'_shifts_from_the_polar_phase_eV": {"HSE06": [-0.07, -0.1]}}, "non-polar orthorhombic (Pbcn)": {"not_found": "It wasn't found without stress, so it wasn't tried as a film."}}, "r²SCAN+rVV10_structure_of_the_polar_phase": {"cell_A": [[10.371, 0.0, 0.0], [0.0, 9.922, 0.0], [-0.036, -0.017, 10.356]], "fractional_positions": {"Ba": "0.9930 0.9623 0.9927", "Zr": "0.0199 0.0112 0.4958; 0.9874 0.2398 0.2451; 0.9868 0.2417 0.7486; 0.0158 0.5194 0.0010; 0.0185 0.5065 0.4980; 0.9836 0.7396 0.2616; 0.9893 0.7351 0.7303; 0.2341 0.0142 0.2530; 0.2367 0.0132 0.7495; 0.2599 0.2375 0.9985; 0.2672 0.2418 0.4995; 0.2341 0.5127 0.2488; 0.2357 0.5096 0.7524; 0.2732 0.7437 0.9997; 0.2718 0.7435 0.5024; 0.5178 0.0140 0.9998; 0.5188 0.0135 0.4993; 0.4828 0.2425 0.2488; 0.4850 0.2419 0.7499; 0.5108 0.5058 0.0014; 0.5176 0.5099 0.5022; 0.4825 0.7435 0.2535; 0.4874 0.7425 0.7509; 0.7356 0.0165 0.2474; 0.7365 0.0153 0.7452; 0.7675 0.2446 0.9994; 0.7700 0.2418 0.4983; 0.7342 0.5074 0.2540; 0.7374 0.5091 0.7554; 0.7455 0.7369 0.0132; 0.7634 0.7432 0.5045", "O": "0.1333 0.1472 0.1284; 0.1225 0.1532 0.3759; 0.1313 0.1479 0.6213; 0.1268 0.1591 0.8672; 0.0651 0.4192 0.1804; 0.1873 0.4138 0.4313; 0.0675 0.4158 0.6810; 0.1858 0.4213 0.9375; 0.1276 0.6622 0.1249; 0.1222 0.6476 0.3773; 0.1355 0.6465 0.6224; 0.1152 0.6582 0.8737; 0.0620 0.9189 0.2377; 0.1961 0.9214 0.4541; 0.0620 0.9174 0.6987; 0.2117 0.9115 0.9269; 0.3826 0.1050 0.1225; 0.3718 0.1054 0.3748; 0.3841 0.1065 0.6242; 0.3731 0.1046 0.8737; 0.3149 0.3407 0.1849; 0.4375 0.3392 0.4347; 0.3168 0.3413 0.6828; 0.4326 0.3384 0.9318; 0.3807 0.6044 0.1276; 0.3705 0.6048 0.3762; 0.3845 0.6046 0.6267; 0.3690 0.6063 0.8754; 0.3167 0.8419 0.1850; 0.4397 0.8405 0.4328; 0.3197 0.8384 0.6852; 0.4540 0.8343 0.9385; 0.6291 0.1507 0.1234; 0.6212 0.1485 0.3730; 0.6326 0.1510 0.6229; 0.6177 0.1464 0.8746; 0.5653 0.4116 0.1830; 0.6856 0.4128 0.4329; 0.5690 0.4151 0.6874; 0.6850 0.4175 0.9357; 0.6252 0.6434 0.1326; 0.6185 0.6488 0.3795; 0.6351 0.6469 0.6309; 0.6160 0.6437 0.8793; 0.5726 0.9091 0.1781; 0.6896 0.9149 0.4323; 0.5681 0.9138 0.6815; 0.7107 0.9173 0.9343; 0.8725 0.1155 0.1292; 0.8732 0.1035 0.3741; 0.8836 0.1043 0.6207; 0.8603 0.1254 0.8636; 0.8190 0.3461 0.1798; 0.9360 0.3402 0.4275; 0.8167 0.3431 0.6758; 0.9290 0.3597 0.9211; 0.8760 0.6078 0.1258; 0.8677 0.6060 0.3775; 0.8812 0.5988 0.6248; 0.8717 0.6464 0.8808; 0.8235 0.8453 0.1764; 0.9409 0.8287 0.4556; 0.8178 0.8398 0.6886"}}, "run_times": ["one phase's search with PET-MAD, and its r²SCAN+rVV10 relaxations in our DFT code, 5 runs (95 atoms): 400 to 1,063 s each on 4 vCPUs (AMD EPYC).", "one phase's search with PET-MAD, and its r²SCAN+rVV10 relaxations in our DFT code, 5 runs (95 atoms): 561 to 2,059 s each on 8 vCPUs (AMD EPYC).", "tighter r²SCAN+rVV10 relaxations of the phases in our DFT code, 6 runs (95 atoms): 56 to 163 s each on 8 vCPUs (AMD EPYC, Intel Xeon).", "one phase's r²SCAN+rVV10 relaxations in our DFT code as a clamped film, with starts and steps from PET-MAD, 5 runs (95 atoms): 126 to 638 s each on 8 vCPUs (AMD EPYC 9755, Intel Xeon).", "r²SCAN+rVV10 single points in our DFT code, with a search for lower electronic states and Bader charges (95 atoms): 2,046 s on 8 vCPUs (Intel Xeon).", "the phases, bands and saddle relaxed again in r²SCAN, in our DFT code, with steps from PET-MAD (95 atoms): 852 s on 8 vCPUs (AMD EPYC).", "tighter r²SCAN relaxations of the phases in our DFT code (95 atoms): 271 s on 8 vCPUs (Intel Xeon).", "r²SCAN single points in our DFT code, with a search for lower electronic states (95 atoms): 1,156 s on 8 vCPUs (Intel Xeon).", "the phases, bands and saddle relaxed again in PBEsol, in our DFT code, with steps from PET-MAD (95 atoms): 1,346 s on 8 vCPUs (Intel Xeon).", "tighter PBEsol relaxations of the phases in our DFT code (95 atoms): 153 s on 8 vCPUs (AMD EPYC).", "PBEsol single points in our DFT code, with a search for lower electronic states (95 atoms): 202 s on 8 vCPUs (Intel Xeon).", "the phases, bands and saddle relaxed again in LDA, in our DFT code, with steps from PET-MAD (95 atoms): 850 s on 8 vCPUs (AMD EPYC).", "tighter LDA relaxations of the phases in our DFT code (95 atoms): 421 s on 8 vCPUs (Intel Xeon).", "LDA single points in our DFT code, with a search for lower electronic states (95 atoms): 139 s on 8 vCPUs (AMD EPYC).", "HSE06 single points in our DFT code, with a search for lower electronic states (95 atoms): 3,909 s on 16 vCPUs (AMD EPYC)."]}